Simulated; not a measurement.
{"formula": "Rb2BiPuTe4", "space_group": "P2/m", "property": "orbital make-up of the electronic states", "method": {"name": "r²SCAN+rVV10, with Löwdin's projections of the states", "program": "our DFT code", "known_error": "In our tests on 61 crystals, our DFT code and VASP agreed within 0.05 eV on a centre and 1 point on a share nine times in ten, but another choice of orbitals often changes a share by 10 to 60% of itself, and typically moves a centre by 0.1 eV, or by 0.3 for an early metal's d and 0.7 for a metal's p."}, "notes": ["Our DFT code projects the states on free atoms' orbitals, made orthogonal by Löwdin's method, and our own script averages over energy, so counts and shares are approximate.", "A shell's centre is the mean energy of the middle 80% of its filled states, over all its element's atoms, and its marks are the means around their 10% and 90% points. Its count includes its share of the bonds, so a formally empty shell has one too.", "In reality the 5f states of Pu are much changed by spin–orbit coupling and by correlation, which are left out, so their figures are only a rough guide.", "The shares of the highest filled and the lowest empty state are means over any states that are degenerate with them. Those within 0.3 eV can differ, since a flatter band nearby can outweigh that state.", "The rest of the states lies in shells that aren't named, such as most elements' outer s, or in no orbital, as between the atoms. Most metals' empty p shells aren't projected on, so their neighbours' counts and shares take in part of that weight.", "The d shell of Pu is wide enough to take in part of the neighbours' states, so its weight in the filled states can be too high.", "These states are calculated without spin–orbit coupling, which would split Bi 6p, Rb 4p and Te 5p.", "The remaining notes are on the crystal's structure and ground state.", "A partly filled 5f shell has several states in r²SCAN, and a calculation can end in one that is up to 0.1 eV per atom above the lowest, with another gap and another ranking of the magnetic orders.", "With moments on an open 5f shell, the gap in r²SCAN+rVV10 was typically one to two thirds of HSE06's in our tests, both without spin–orbit coupling, which may narrow them.", "r²SCAN+rVV10 can choose the wrong magnetic order, or give one to a crystal that really has none."], "caution": "The crystal's structure or ground state is in some doubt; see the notes after the results.", "structure": {"cell": {"a": 7.947, "b": 4.614, "c": 8.813, "beta": 107.62}, "sites": [["Rb", "1a", 0, 0, 0], ["Rb", "1e", 0.5, 0.5, 0], ["Bi", "1f", 0, 0.5, 0.5], ["Pu", "1g", 0.5, 0, 0.5], ["Te", "2m", 0.2353, 0, 0.7046], ["Te", "2n", 0.2662, 0.5, 0.2956]], "relaxed_in": "r²SCAN+rVV10", "starting_structure": "a calculated one from the Alexandria database"}, "values": {"filled_shells": {"Rb 4p": {"electrons_per_atom": 6.0, "centre_eV": -11.51, "lower_mark_eV": -11.7, "upper_mark_eV": -11.1}, "Bi 6s": {"electrons_per_atom": 2.0, "centre_eV": -10.77, "lower_mark_eV": -12.5, "upper_mark_eV": -4.5}, "Bi 6p": {"electrons_per_atom": 2.4, "centre_eV": null, "lower_mark_eV": null, "upper_mark_eV": -2.3}, "Pu 6d": {"electrons_per_atom": 2.1, "centre_eV": null, "lower_mark_eV": null, "upper_mark_eV": -1.3}, "Pu 5f": {"electrons_per_atom": 5.3, "centre_eV": -0.78, "lower_mark_eV": -1.7, "upper_mark_eV": -0.3}, "Te 5s": {"electrons_per_atom": 1.7, "centre_eV": -10.38, "lower_mark_eV": -11.7, "upper_mark_eV": -9.0}, "Te 5p": {"electrons_per_atom": 4.7, "centre_eV": -1.91, "lower_mark_eV": -3.5, "upper_mark_eV": -1.0}}, "shares_within_0.3_eV_of_the_valence_band_top_percent": {"Pu 5f": 81, "Te 5p": 17, "Pu 6d": 1, "Bi 6p": 1, "the rest": 1}, "shares_within_0.3_eV_of_the_conduction_band_bottom_percent": {"Pu 5f": 89, "Te 5p": 8, "Bi 6p": 1, "Pu 6d": 1, "the rest": 2}, "shares_of_the_highest_filled_state_percent": {"Te 5p": 65, "Pu 5f": 33, "Bi 6p": 1, "the rest": 2}, "shares_of_the_lowest_empty_state_percent": {"Pu 5f": 99, "Te 5p": 1, "the rest": 1}}, "ground_state": {"method": "r²SCAN+rVV10", "program": "our DFT code", "energy_above_hull_meV_per_atom": 2, "magnetic_order": "antiferromagnetic"}, "notes_on_the_results": {"notes": ["Part of Bi 6p lies far down, among the s bands, which pull its lower mark down to −8.5 eV, and can pull its centre too, which comes out at −3.62 eV, so neither is given as a value.", "Part of Pu 6d lies far down, among the s bands, which pull its lower mark down to −10.7 eV, and can pull its centre too, which comes out at −3.56 eV, so neither is given as a value.", "Energies are from the valence-band top, and states are counted down to −12 eV, or −17 for Rb 4p, Bi 6s, Bi 6p, Pu 6d, Te 5s and Te 5p. A shell may have gaps between its marks, so its centre is a mean and needn't be a level. Weight in a distant band can pull a mark far out, and the centre too.", "The highest energy at which Rb 4p holds most of the states is −11.28 eV, and the next band begins 0.45 eV above that.", "The remaining notes are on the crystal's structure and ground state.", "The ground state's moments on plutonium are the spins alone, without the orbital moments that spin–orbit coupling brings. The real moments on plutonium, and their order, may be quite different, or they may vanish."]}, "run_times": {"this_property": ["Our DFT code, r²SCAN+rVV10 single point with density of states (16 atoms, 84 k-points, 336-point k-mesh for the density of states, spin-polarised): 5.2 min on 16 vCPUs (Intel Xeon)."]}}